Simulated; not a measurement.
{"formula": "SrCaSn", "space_group": "Pnma", "property": "Seebeck coefficient against doping and temperature", "of": {"carriers": "holes"}, "method": {"name": "Boltzmann equation at a constant relaxation time, on HSE06's bands with spin–orbit coupling, as our own script fitted them to its levels and r²SCAN's", "program": "The DFT code and BoltzTraP2 26.3.1", "known_error": "In our tests on 16 doped crystals with gaps under 1 eV in r²SCAN, it missed 66 measured coefficients by 20 μV/K in the median, and nine in ten by under 70. Our checks add no k-points between the lines that a note describes, so a value can occasionally be off by several times what they show, above all where many bands cross near an edge, as in a supercell."}, "notes": ["Each mass is that of one parabolic band with as many holes and the same conductivity or Seebeck coefficient. Those are of the holes alone, and count the undoped crystal's own among them.", "The values without an axis are for grains of all orientations side by side.", "While one sign of carrier conducts, the coefficient depends on how the relaxation time changes with energy, and not on its length. The second set of values has scattering in proportion to the density of states, which in doped crystals missed measurements by more, nearly always falling short, and sometimes had the wrong sign.", "The highest power factor is sought among the dopings of 10¹⁷ to 10²¹ per cm³ that give the coefficient the carriers' own sign, and leave the Fermi level within 0.5 eV of the gap.", "Doping only moves the Fermi level in the static crystal's bands, which is crude at 10²¹ per cm³. Phonon drag and polarons are left out, and whether the crystal can be so doped or so heated isn't calculated."], "caution": "Some of these results are doubtful; see the notes after them.", "structure": {"cell": {"a": 8.455, "b": 5.17, "c": 9.609}, "sites": [["Sr", "4c", 0.0211, 0.25, 0.1821], ["Ca", "4c", 0.1488, 0.25, 0.5714], ["Sn", "4c", 0.2652, 0.25, 0.8916]], "relaxed_in": "r²SCAN", "starting_structure": "a measured one from the Crystallography Open Database"}, "values": {"net_doping_per_cm3": [1e+18, 1e+19, 1e+20, 1e+21], "seebeck_coefficient_microvolt_per_K": {"300 K": [448, 255, 101, 21], "600 K": [534, 354, 173, 54], "900 K": [-56, 370, 231, 93]}, "seebeck_coefficient_with_scattering_by_density_of_states_microvolt_per_K": {"300 K": [393, 199, 46, -28], "600 K": [440, 286, 106, -22], "900 K": [-215, 250, 155, 0]}, "seebeck_coefficient_by_axis_microvolt_per_K": {"a": {"300 K": [445, 252, 97, 1], "600 K": [540, 347, 164, 22], "900 K": [321, 391, 212, 52]}, "b": {"300 K": [479, 285, 133, 62], "600 K": [519, 410, 230, 116], "900 K": [-336, 331, 308, 165]}, "c": {"300 K": [449, 256, 94, 36], "600 K": [505, 339, 151, 63], "900 K": [-326, 284, 211, 99]}}, "conductivity_over_relaxation_time_1e18_per_ohm_m_s": {"300 K": [0.06, 0.58, 4.6, 19], "600 K": [0.044, 0.43, 3.7, 18], "900 K": [0.13, 0.33, 2.8, 16]}, "conductivity_over_relaxation_time_by_axis_1e18_per_ohm_m_s": {"a": {"300 K": [0.14, 1.4, 11, 38], "600 K": [0.1, 0.99, 8.5, 34], "900 K": [0.17, 0.7, 6.1, 28]}, "b": {"300 K": [0.016, 0.16, 1.6, 17], "600 K": [0.018, 0.17, 1.7, 17], "900 K": [0.17, 0.19, 1.6, 16]}, "c": {"300 K": [0.018, 0.17, 1.4, 3.1], "600 K": [0.013, 0.12, 1.0, 3.4], "900 K": [0.063, 0.091, 0.71, 3.3]}}, "undoped_seebeck_coefficient_microvolt_per_K": {"300 K": -353, "600 K": -244, "900 K": -212}, "undoped_seebeck_coefficient_with_scattering_by_density_of_states_microvolt_per_K": {"300 K": -825, "600 K": -444, "900 K": -291}, "undoped_seebeck_coefficient_by_axis_microvolt_per_K": {"a": {"300 K": 797, "600 K": 378, "900 K": 202}, "b": {"300 K": -1071, "600 K": -581, "900 K": -412}, "c": {"300 K": -534, "600 K": -459, "900 K": -425}}, "undoped_conductivity_over_relaxation_time_1e18_per_ohm_m_s": {"300 K": 7.4e-06, "600 K": 0.0098, "900 K": 0.14}, "undoped_conductivity_over_relaxation_time_by_axis_1e18_per_ohm_m_s": {"a": {"300 K": 7.7e-06, "600 K": 0.0098, "900 K": 0.14}, "b": {"300 K": 1.2e-05, "600 K": 0.015, "900 K": 0.21}, "c": {"300 K": 2.8e-06, "600 K": 0.0044, "900 K": 0.077}}, "undoped_carriers_of_each_sign_per_cm3": {"300 K": 42000000000000.0, "600 K": 7.2e+16, "900 K": 1.4e+18}, "fermi_level_below_the_valence_band_top_eV": {"300 K": [-0.08, -0.01, 0.08, 0.3], "600 K": [-0.21, -0.09, 0.05, 0.27], "900 K": [-0.33, -0.2, -0.01, 0.23]}, "conductivity_mass_in_electron_masses": {"300 K": [0.47, 0.49, 0.62, 1.5], "600 K": [0.65, 0.66, 0.76, 1.6], "900 K": [0.91, 0.92, 1.0, 1.8]}, "seebeck_mass_in_electron_masses": {"300 K": [0.71, 0.71, 0.79, 0.68], "600 K": [0.78, 0.78, 0.81, 0.91], "900 K": [0.87, 0.88, 0.9, 1.1]}, "highest_power_factor_over_relaxation_time_1e10_W_per_m_K2_s": {"300 K": 4.9, "600 K": 11, "900 K": 17}, "doping_at_that_power_factor_per_cm3": {"300 K": 5e+19, "600 K": 1e+20, "900 K": 3e+20}, "seebeck_coefficient_at_that_power_factor_microvolt_per_K": {"300 K": 143, "600 K": 160, "900 K": 165}, "gap_of_these_bands_eV": 0.64}, "ground_state": {"method": "r²SCAN", "program": "dft", "energy_above_hull_meV_per_atom": 0, "magnetic_order": "none"}, "notes_on_the_results": {"notes": ["The bands are r²SCAN's, corrected by a fit to HSE06's own levels at 48 k-points. Near the edges the fit misses a point that is left out of it by about 8 meV, on average.", "The bands have a gap of 0.64 eV, against a gap of 0.56 eV in r²SCAN with spin–orbit coupling. HSE06 was made self-consistent on a thin k-mesh, which can widen a narrow gap by about 0.05 eV.", "Within 0.3 eV of their top, the valence bands have maxima at Γ (one valley).", "The sums count the calculated bands' states within 1.2 eV of the band edges, with BoltzTraP2's limit on the Fermi function's argument (fd._FD_XMAX) set to 60. For the second set, our script finds the mean squared velocity at each energy in bins of 0.005 meV, on up to eight randomly shifted k-meshes.", "BoltzTraP2 interpolated the bands from 644 k-points that symmetry leaves distinct, and misses further points near the edges by about 1 meV. The crystal's lattice planes lie up to 9.6 Å apart, so each k-point near a band edge was put on a line of 12 across the zone, at right angles to those planes. As a check, the sums were repeated with lines of half as many, and with a Fourier series that is smoother from one line to the next, each time with other random shifts. That changes the given tables of Seebeck coefficients and conductivities by 3% or less, with a coefficient's size taken as at least 86 μV/K and at most 500.", "The undoped crystal's own electrons and holes change the coefficient by 10 μV/K or more up to 10¹⁸ per cm³ at 600 K and up to 10¹⁹ at 900 K, and the second set's often at heavier doping and lower temperature too. Those values, of which some even have their sign reversed, hang on the gap, and on giving electrons and holes the same relaxation time.", "The undoped values hang on the gap, and the coefficient above all on the assumption that electrons and holes have the same relaxation time. At 300 and 600 K they hold only for a perfect crystal, since a real one's defects can outnumber so few carriers.", "The remaining notes are on the crystal's structure and ground state.", "At its size, the gap in r²SCAN is typically 20 to 40% too narrow, by our tests, and can be under half the real one."]}, "run_times": {"this_property": ["r²SCAN+SOC single point with band energies, 13 runs (12 atoms, 54 k-points): from 18 s (bands at 6 k-points) to 2.5 min (bands at 85 k-points) on 16 vCPUs, summing to 13 min.", "Gaussian-process model of a hybrid's correction to the bands, 4 runs: 1 to 2 s each on 4 vCPUs (AMD EPYC), summing to 5 s.", "HSE06+SOC single point with band energies, 3 runs (12 atoms, 8 k-points, light settings): from 3.5 min (bands at 12 k-points) to 4.8 min (bands at 18 k-points) on 16 vCPUs (AMD EPYC), summing to 13 min.", "BoltzTraP2, band interpolation and Boltzmann transport, 3 runs (12 atoms, 16 bands): from 18 s to 28 s (both of those: 644 irreducible k-points) on 4 vCPUs (AMD EPYC), summing to 71 s.", "BoltzTraP2, band interpolation and search for valleys (12 atoms, 16 bands, 224 irreducible k-points): 7 s on 4 vCPUs (AMD EPYC).", "Together these used 6.9 vCPU-hours."]}}